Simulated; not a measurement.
{"material": "amorphous Be₂La₂O₅ on GaN", "family": "amorphous insulators on GaN and silicon carbide", "design": {"channel": "GaN", "host": "Be", "guest": "La", "share": 0.5, "nitrogen": 0}, "what": "band alignment of amorphous Be₂La₂O₅ on GaN(0001)", "method": "The line-up is the mean of 10 stacks in r²SCAN, and the insulator's edges are the median of 6 vibrating cells in dielectric-dependent PBE0. All were quenched with the learned potential PET-MAD. The channel's edges are HSE06's, with spin–orbit coupling. The code is our DFT code, but for the channel's lattice and spin–orbit shift and the permittivity, which are VASP's. The interfaces are abrupt, with no interlayer. A stack has a gap if r²SCAN gives it over 0.3 eV at its one k-point. The others are averaged in, and the barriers are unsound if they are the majority. The optical permittivity is from r²SCAN in VASP.", "check_against_measurements": {"summary": "Barriers for holes were compared with 18 photoemission values from three groups, mostly of simple oxides on GaN. A change of insulator within one group's values was 0.63 eV off, against 1.03 eV for predicting no change, but among the metal oxides alone it was hardly better than predicting no change. Barriers for electrons failed the same check (1.6 eV off, no better than no change), and oxynitrides, the interface's own dipole and the other properties are unchecked.", "properties": {"barrier for holes": {"bar": "missed, with an error in a change of 0.63 eV, where 0.5 was allowed and predicting no change gives 1.03", "least_change_taken_as_resolved": "0.65 eV"}}, "failed": {"barrier for electrons": "an error in a change of 1.63 eV, against a bar of 0.50 and 1.60 for predicting no change"}}, "known_limit": "Against 12 measured cases on GaN and SiC, ten of this method's conduction edges were within about 0.8 eV, as often high as low. MgO's was about 3 eV too low, and that of an oxide of Al and Ti 1.5 eV too high. So a change in the barrier for electrons between insulators was no better than predicting none.", "caveats": ["By our own rule, a cell is partly crystallised if its cations' strongest Bragg peak is over half a perfect crystal's. Glassy ones have 0.15 to 0.4 of it, and some lie between.", "The hybrid's gaps of these glasses can miss those of real films by about 2 eV either way. Silica's is 9.9 eV against a measured 8.9 (Afanas'ev and Stesmans, 2000), and MgO's barriers on GaN are 2.3 eV for holes and 0.1 for electrons, against a measured 1.2 and 2.8 (Supardan and colleagues, 2019)."], "against_photoemission": "This very pair wasn't compared. In the check's La₂O₃ on GaN, the barrier for holes is 0.97 eV below one group's measured value. This design may miss by another amount.", "percent_of_stacks_with_a_gap": 100.0, "channel_gap_ev": 3.154, "values": {"electron_barrier_ev": 1.857, "hole_barrier_ev": 0.887, "insulator_gap_ev": 5.898, "density_g_cm3": 5.302, "optical_permittivity": 3.806}, "standard_errors_of_sampling": {"electron_barrier_ev": 0.126, "hole_barrier_ev": 0.072, "insulator_gap_ev": 0.117, "density_g_cm3": 0.042, "optical_permittivity": 0.027}, "partly_crystallised_but_counted_with_the_rest": {"stacks": "0 of 10", "cells_of_the_glass": "0 of 6"}, "definitions": "The barrier for holes is the channel's valence edge less the insulator's, and that for electrons is the insulator's conduction edge less the channel's. By our own rule, the glass's valence edge passes over one filled level for every 20 anions, which in oxides usually puts it 0.2 to 0.7 eV under the highest, and with nitrogen can put it further. Its conduction edge passes over up to as many empty levels that are spread over fewer than ten atoms.", "run_times": ["r²SCAN and HSE06 on the channel's crystal in our DFT code (4 atoms): 11 s on 16 vCPUs (Intel Xeon).", "melt, quench and vibrations of the glass with PET-MAD, 6 runs (108 atoms): 2,300 to 4,019 s each on 4 vCPUs (AMD EPYC).", "r²SCAN relaxation of the glass in our DFT code, 6 runs (108 atoms): 173 to 615 s each on 16 vCPUs (AMD EPYC, Intel Xeon).", "levels of the glass in our DFT code, once with HSE06 and twice with dielectric-dependent PBE0, 6 runs (108 atoms): 226 to 389 s each on 16 vCPUs (AMD EPYC, Intel Xeon).", "melt and quench of the insulator on the channel with PET-MAD, 10 runs (294 atoms): 801 to 4,355 s each on 16 vCPUs (AMD EPYC, Intel Xeon).", "r²SCAN relaxation of the stack in our DFT code, 10 runs (384 atoms): 479 to 1,226 s each on 16 vCPUs (AMD EPYC, Intel Xeon)."]}